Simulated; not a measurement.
{"formula": "Cs3CdBr5", "space_group": "I4/mcm", "property": "electric field gradients and quadrupole couplings", "method": {"name": "r²SCAN+rVV10", "program": "dft", "known_error": "In our tests on 74 crystals, 83 quadrupole couplings of various elements lay typically 10% from the measured ones, and within 25% four times in five, though small ones can be far off."}, "notes": ["The gradients are for atoms at rest. Vzz is the tensor's principal value of largest size. A coupling is the size of eQVzz/h, for the isotope's tabulated quadrupole moment Q (Stone, IAEA, INDC(NDS)-0833, 2021). A site's number counts its element's sites in the structure's order.", "The remaining notes are on the crystal's structure and ground state.", "The gap of a halide in r²SCAN+rVV10 is typically 25 to 35% too narrow, by our tests."], "structure": {"cell": {"a": 9.419, "c": 15.826}, "sites": [["Cs", "4a", 0, 0, 0.25], ["Cs", "8h", 0.1526, 0.6526, 0], ["Cd", "4b", 0, 0.5, 0.25], ["Br", "4c", 0, 0, 0], ["Br", "16l", 0.155, 0.655, 0.3489]], "relaxed_in": "r²SCAN+rVV10", "starting_structure": "a measured one from the Crystallography Open Database"}, "values": {"sites": {"Cs1": {"Vzz_1e21_V_per_m2": -1.89, "asymmetry": 0.0, "isotope": "133Cs", "quadrupole_coupling_size_MHz": 0.157, "highest_NQR_line_MHz": 0.034}, "Cs2": {"Vzz_1e21_V_per_m2": -7.07, "asymmetry": 0.27, "isotope": "133Cs", "quadrupole_coupling_size_MHz": 0.587, "highest_NQR_line_MHz": 0.125}, "Cd": {"Vzz_1e21_V_per_m2": -1.68, "asymmetry": 0.0}, "Br1": {"Vzz_1e21_V_per_m2": 1.27, "asymmetry": 0.0, "Vzz_axis": "along c (towards a neighbouring Cs)", "isotope": "79Br", "quadrupole_coupling_size_MHz": 9.51, "highest_NQR_line_MHz": 4.75}, "Br2": {"Vzz_1e21_V_per_m2": 21.4, "asymmetry": 0.01, "Vzz_axis": "towards a neighbouring Cd", "isotope": "79Br", "quadrupole_coupling_size_MHz": 159, "highest_NQR_line_MHz": 79.7}}}, "ground_state": {"method": "r²SCAN+rVV10", "program": "dft", "energy_above_hull_meV_per_atom": 12, "magnetic_order": "none"}, "notes_on_the_results": {"notes": ["By Löwdin's projections, Br1's p orbital along the axis of Vzz holds 1.84 electrons, and the two across it 1.82 each on average; Br2's p orbital along the axis of Vzz holds 1.75 electrons, and the two across it 1.87 each on average. These counts move charge from anions to cations, so they compare only between sites with like neighbours, and to about 0.03 electron. In our tests an imbalance of under 0.2 electron followed the gradient poorly."]}, "run_times": {"this_property": ["r²SCAN+rVV10 single point with electric field gradients (18 atoms, 75 k-points): 12 s on 16 vCPUs (AMD EPYC).", "r²SCAN+rVV10 single point (18 atoms, 75 k-points): 17 s on 16 vCPUs (AMD EPYC).", "Together these used 7.7 vCPU-minutes."]}}